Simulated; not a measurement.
{"material": "amorphous Si₆₄Ba₃₆ oxide", "nominal_atomic_percent": {"Ba": 13.64, "O": 62.12, "Si": 24.24}, "how_its_cells_were_made": "The learned potential PET-MAD-S 1.6 cooled 6 melts of about 99 atoms (starting temperature 3900 to 4400 K) at 86 to 97 K/ps, with its pressure corrected to DFT's, to 45% of their starting temperature, and then to 300 K in a few ps. VASP, in r²SCAN+rVV10 without spin, then relaxed each glass's atoms and volume at 0 K. Springs kept the hot anions from pairing. So fast a quench leaves more disorder than a real glass has, and the composition may really crystallise or unmix.", "cell": "Number 6 of 6. One cell's values scatter about the glass's.", "atoms_in_the_cell": {"Ba": 13, "O": 61, "Si": 24}, "structure": {"method": "A learned potential's quench, last relaxed in r²SCAN+rVV10 by our DFT code.", "cubic_cell_side_angstrom": 11.452, "positions_angstrom": {"Ba": [[0.72, 10.55, 7.54], [7.92, 9.97, 8.74], [2.49, 9.9, 3.53], [11.12, 0.45, 0.13], [9.06, 2.2, 3.22], [6.11, 10.77, 5.22], [9.15, 4.73, 6.23], [6.99, 10.1, 1.2], [3.16, 6.41, 10.42], [10.72, 7.34, 2.26], [10.12, 5.04, 10.19], [3.15, 2.22, 4.64], [4.42, 1.26, 8.57]], "O": [[2.49, 5.61, 7.65], [7.71, 4.02, 1.54], [9.73, 0.05, 7.83], [0.26, 2.55, 4.16], [5.93, 6.0, 9.73], [11.13, 7.38, 11.18], [10.84, 5.84, 7.87], [7.11, 3.94, 8.16], [10.34, 4.77, 3.69], [0.86, 9.68, 10.3], [4.54, 4.27, 8.48], [8.11, 2.37, 5.66], [4.49, 1.46, 0.75], [5.16, 0.11, 2.79], [6.6, 8.81, 3.41], [3.19, 4.51, 0.89], [9.12, 11.15, 2.37], [6.94, 1.24, 8.88], [4.11, 4.68, 5.88], [6.5, 4.23, 5.01], [1.14, 7.79, 7.26], [6.05, 5.94, 7.04], [3.18, 8.73, 11.27], [3.68, 5.4, 3.29], [6.7, 8.42, 10.68], [10.66, 8.47, 8.76], [8.19, 7.18, 4.94], [3.71, 7.88, 7.75], [6.53, 1.94, 3.66], [10.43, 0.26, 4.53], [8.05, 9.51, 6.24], [5.49, 5.44, 1.34], [0.09, 10.02, 2.63], [7.55, 6.41, 2.66], [10.25, 7.89, 6.28], [1.96, 2.29, 0.28], [4.75, 3.12, 2.55], [3.02, 10.14, 8.93], [5.65, 6.64, 4.58], [2.72, 2.85, 7.2], [6.91, 1.62, 1.19], [1.47, 4.85, 4.46], [9.65, 9.17, 4.12], [9.28, 2.68, 8.56], [5.39, 10.16, 7.82], [0.11, 1.35, 9.11], [0.86, 3.95, 2.05], [7.47, 3.26, 10.49], [8.32, 6.85, 9.08], [2.82, 6.97, 5.35], [2.36, 0.71, 2.32], [5.4, 1.9, 6.03], [2.61, 11.38, 11.18], [7.8, 6.16, 0.1], [1.39, 0.5, 5.41], [10.89, 2.02, 6.56], [3.28, 10.01, 6.25], [1.08, 4.71, 10.93], [9.41, 2.33, 0.52], [1.67, 7.18, 3.03], [9.75, 9.74, 10.92]], "Si": [[7.69, 2.62, 8.98], [2.92, 1.07, 0.88], [4.31, 4.58, 2.05], [5.55, 5.39, 5.58], [7.11, 5.51, 1.4], [0.32, 4.09, 3.58], [2.55, 7.07, 6.93], [1.69, 3.85, 0.64], [0.04, 1.3, 5.23], [2.39, 6.15, 3.98], [11.02, 7.37, 7.61], [5.53, 1.59, 2.19], [5.98, 5.07, 8.41], [3.94, 9.54, 7.63], [6.6, 2.56, 5.19], [10.36, 1.48, 8.08], [7.22, 7.0, 10.21], [10.22, 10.53, 3.36], [2.48, 9.9, 10.5], [8.99, 8.53, 5.47], [7.89, 2.74, 0.5], [10.89, 8.75, 10.39], [3.37, 4.27, 7.3], [6.94, 7.33, 3.87]]}}, "density": {"method": "The volume that VASP's r²SCAN+rVV10 gave after the learned potential's quench.", "known_error": "It was 4% from the measured density (root mean square) in 45 oxide glasses and dense films.", "g_per_cm3": 3.8}, "thermal_conductivity": {"method": "Calculated by the harmonic theory of Allen and Feldman, in r²SCAN+rVV10 without spin, by our plane-wave PAW DFT code. That relaxed the cell's atoms again at its volume, to 0.003 eV/Å, and found its force constants by perturbation theory, at 500 eV and Γ. They were interpolated to 4×4×4 wavevectors, with the long-ranged forces of the Born charges. A mode's diffusivity sums its couplings to the others by the heat flux, and we gave that sum's delta function a Gaussian's standard deviation of 1.3 meV, which is four spacings of the lower half of the modes. The modes have Bose–Einstein statistics, and the structure is frozen at every temperature. Anharmonicity, the long free paths of sound waves, any electrons' heat and a film's interfaces are left out.", "known_error": "It usually reads low, and it failed its check on films. For about 55 bulk oxide glasses at room temperature, it gave a median 0.8 of the measured value, and 0.65 to 1.1 for eight in ten. About a quarter of those were measured as diffusivities, which we multiplied by our own heat capacities. For 19 oxide and nitride films the median was 0.8 too, but that range was 0.5 to 1.6, and it predicted the changes between one laboratory's films no better than assuming none. In–Zn and In–Ga–Zn oxides read 0.45 to 0.75, and no oxide of Hf or Zr could be checked. Other temperatures are nearly unchecked, and the cold values can be much lower still, as Si₃N₄'s was at 100 K.", "at_300_k_w_per_m_k": 0.584, "along_x_y_and_z_at_300_k_w_per_m_k": [0.536, 0.566, 0.649], "by_temperature_w_per_m_k": {"100 K": 0.332, "150 K": 0.428, "200 K": 0.496, "250 K": 0.545, "300 K": 0.584, "400 K": 0.637, "500 K": 0.672, "600 K": 0.695}}, "dielectric_response": {"method": "Perturbation theory in r²SCAN+rVV10 by our DFT code, on a shifted 2×2×2 mesh, with the ions' part from the harmonic modes at Γ. One soft mode can dominate that part in a cell.", "known_error": "These weren't themselves checked against measurements. In 356 oxide cells both constants were a median 2% above those of a method in VASP, whose static constant erred by about 25% against measured oxides. That one was 1.6 to 1.8 times too high for five of nine films with much La or Zr, and only 0.4 to 0.6 of the four highest measured constants, those of Nb₂O₅, SrTa₂O₆, LaLuO₃ and a bismuth borate.", "electronic_dielectric_constant": 2.69, "static_dielectric_constant": 9.06, "mean_born_charges_e": {"Ba": 2.62, "O": -1.8, "Si": 3.16}}, "run_times": ["r²SCAN+rVV10 relaxation, perturbation theory with a field and Allen–Feldman sums in our DFT code (98 atoms): 400 s on 16 vCPUs (AMD EPYC)."]}